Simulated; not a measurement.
{"formula": "Pt8Ga2Ge", "space_group": "C2/m", "property": "electric field gradients and quadrupole couplings", "method": {"name": "r²SCAN", "program": "dft", "known_error": "These runs use's own PAW data, which differ from the ground state's."}, "notes": ["The gradients are for atoms at rest. Vzz is the tensor's principal value of largest size. A coupling is the size of eQVzz/h, for the isotope's tabulated quadrupole moment Q (Stone, IAEA, INDC(NDS)-0833, 2021). A site's number counts its element's sites in the structure's order.", "Spin–orbit coupling is left out, which can move the gradients at and beside Pt. In our tests it moved some heavy elements' by next to nothing, and Bi's in Bi₂Se₃ by over half."], "caution": "Some of these results are doubtful; see the notes after them.", "values": {"sites": {"Pt1": {"Vzz_1e21_V_per_m2": -1.39, "asymmetry": 0.81, "Vzz_axis": "at 86° to its shortest bond (to Ge)"}, "Pt2": {"Vzz_1e21_V_per_m2": 8.1, "asymmetry": 0.45, "Vzz_axis": "along a (towards a neighbouring Ge)"}, "Pt3": {"Vzz_1e21_V_per_m2": -5.44, "asymmetry": 0.77, "Vzz_axis": "along b"}, "Pt4": {"Vzz_1e21_V_per_m2": -7.21, "asymmetry": 0.67, "Vzz_axis": "at 80° to its shortest bond (to Ge)"}, "Ga": {"Vzz_1e21_V_per_m2": 6.59, "asymmetry": 0.3, "isotope": "69Ga", "quadrupole_coupling_size_MHz": 27.3, "highest_NQR_line_MHz": 13.8}, "Ge": {"Vzz_1e21_V_per_m2": -2.4, "asymmetry": 0.13, "isotope": "73Ge", "quadrupole_coupling_size_MHz": 11.4, "highest_NQR_line_MHz": 1.89}}}, "structure": {"cell": {"a": 16.227, "b": 3.965, "c": 5.538, "beta": 105.86}, "sites": [["Pt", "4i", 0.1063, 0, 0.4208], ["Pt", "4i", 0.1482, 0, 0.964], ["Pt", "4i", 0.2822, 0, 0.6955], ["Pt", "4i", 0.477, 0, 0.2518], ["Ga", "4i", 0.3182, 0, 0.2758], ["Ge", "2a", 0, 0, 0]], "relaxed_in": "r²SCAN", "starting_structure": "a calculated one from the Alexandria database"}, "ground_state": {"method": "r²SCAN", "program": "dft", "energy_above_hull_meV_per_atom": 72, "magnetic_order": "none"}, "notes_on_the_results": {"notes": ["At Pt1, a coarser mesh of k-points changes the gradient by 6%.", "By Löwdin's projections in the DFT code, Pt2's d orbitals hold 9.01 electrons, and dxy + dx²−y² − (dxz + dyz)/2 − dz² is +0.02, with z along the axis of Vzz; Pt3's d orbitals hold 9.05 electrons, and dxy + dx²−y² − (dxz + dyz)/2 − dz² is +0.01, with z along the axis of Vzz; Pt4's d orbitals hold 9.03 electrons, and dxy + dx²−y² − (dxz + dyz)/2 − dz² is −0.06, with z along the axis of Vzz. These counts move charge from anions to cations, so they compare only between sites with like neighbours, and to about 0.03 electron. A positive imbalance makes Vzz more positive, but uneven p orbitals, which aren't counted, often outweigh it.", "The gradient at Pt1, Pt2, Pt3 and Pt4 is what is left of large parts that cancel.", "At Ga and Ge, a coarser mesh of k-points may change the gradient by up to a quarter, or by 0.04 × 10²¹ V/m² where it is small.", "We haven't compared a gradient at Pt1, Pt2, Pt3 and Pt4 with measurement, so the known error doesn't cover it.", "Where the asymmetry is near 1, Vzz's sign and axis say little."]}, "run_times": {"this_property": ["r²SCAN single point with electric field gradients (11 atoms, 1,296 k-points): 34 s on 16 vCPUs (Intel Xeon).", "r²SCAN single point with electric field gradients on a coarser k-mesh as a check (11 atoms, 560 k-points): 64 s on 4 vCPUs (Intel Xeon).", "r²SCAN single point (11 atoms, 560 k-points): 33 s on 16 vCPUs (Intel Xeon).", "Together these used 22 vCPU-minutes."]}}